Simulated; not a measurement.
{"formula": "Cs4SrF6", "space_group": "R-3c", "property": "spin–orbit splittings at the band edges", "method": {"name": "r²SCAN with spin–orbit coupling", "program": "dft", "known_error": "In our tests on 11 semiconductors with no atom heavier than tellurium, r²SCAN's split-off energies were typically 5% under the measured ones (in Carrier and Wei, arXiv:cond-mat/0403409), while its gaps are usually too narrow, and its spin splittings have had only one test against measurement (Sakano et al., arXiv:1205.3005)."}, "notes": ["The bands, and so the gap, were made self-consistent with spin–orbit coupling, with no atom moved.", "The crystal has an inversion, which with time reversal keeps every level twofold, so no band's spins are split.", "The remaining notes are on the crystal's structure and ground state.", "The gap of a halide in r²SCAN is typically 25 to 35% too narrow, by our tests."], "structure": {"cell": {"a": 11.428, "c": 14.395}, "sites": [["Cs", "6a", 0, 0, 0.25], ["Cs", "18e", 0.3588, 0, 0.25], ["Sr", "6b", 0, 0, 0], ["F", "36f", 0.0224, 0.181, 0.402]], "relaxed_in": "r²SCAN", "starting_structure": "a guess, made by putting other elements into a known structure and scaling its cell"}, "values": {"r²SCAN_gap_without_the_coupling_eV": 6.42, "r²SCAN_gap_with_the_coupling_eV": 6.41, "valence_top_at": "Γ", "conduction_bottom_at": "Γ", "valence_spin_splitting_meV": 0, "valence_spin_splitting_coefficient_α_eV_Å": 0, "conduction_spin_splitting_meV": 0, "conduction_spin_splitting_coefficient_α_eV_Å": 0}, "ground_state": {"method": "r²SCAN", "program": "dft", "energy_above_hull_meV_per_atom": 27, "magnetic_order": "none"}, "notes_on_the_results": {"notes": ["Without the coupling, neither edge is a threefold level that lies clear of the other bands, so no split-off energy is given."]}, "run_times": {"this_property": ["r²SCAN+SOC single point with band energies (22 atoms, 3×3×3 k-mesh, with a search for the band edges over many further k-points): 22 s on 16 vCPUs (Intel Xeon)."]}}